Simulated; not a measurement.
{"formula": "Ca2BiVO6", "space_group": "Cmc2_1", "property": "Seebeck coefficient against doping and temperature", "of": {"carriers": "holes"}, "method": {"name": "Boltzmann equation at a constant relaxation time, on r²SCAN's bands with spin–orbit coupling", "program": "The DFT code and BoltzTraP2 26.3.1", "known_error": "In our only tests with gaps over 1 eV in r²SCAN, on three oxides and TiCoSb, whose gaps reach 2.2 eV, it fell short of all 14 measured coefficients, typically by a third."}, "notes": ["BoltzTraP2 interpolated the bands from 75 k-points that symmetry leaves distinct, and misses further points near the edges by about 1 meV.", "Each mass is that of one parabolic band with as many holes and the same conductivity or Seebeck coefficient.", "While one sign of carrier conducts, the coefficient depends on how the relaxation time changes with energy, and not on its length. The second set of values has scattering in proportion to the density of states, which in doped crystals missed measurements by more, nearly always falling short, and sometimes had the wrong sign.", "The highest power factor is sought among the dopings of 10¹⁷ to 10²¹ per cm³ that give the coefficient the carriers' own sign, and leave the Fermi level within 0.5 eV of the gap.", "Doping only moves the Fermi level in the static crystal's bands, which is crude at 10²¹ per cm³. Phonon drag and polarons are left out, and whether the crystal can be so doped or so heated isn't calculated."], "caution": "Some of these results are doubtful; see the notes after them.", "structure": {"cell": {"a": 8.877, "b": 11.937, "c": 5.545}, "sites": [["Ca", "8b", 0.1965, 0.1064, 0], ["Bi", "4a", 0, 0.4099, 0.0139], ["V", "4a", 0, 0.1836, 0.4523], ["O", "4a", 0, 0.0534, 0.3216], ["O", "4a", 0, 0.1825, 0.7621], ["O", "8b", 0.1525, 0.496, 0.7532], ["O", "8b", 0.1559, 0.2475, 0.3343]], "relaxed_in": "r²SCAN", "starting_structure": "a calculated one from the Materials Project"}, "values": {"net_doping_per_cm3": [1e+18, 1e+19, 1e+20, 1e+21], "seebeck_coefficient_microvolt_per_K": {"300 K": [707, 509, 310, 109], "600 K": [754, 555, 356, 155], "900 K": [776, 577, 378, 176]}, "seebeck_coefficient_with_scattering_by_density_of_states_microvolt_per_K": {"300 K": [719, 520, 323, 135], "600 K": [793, 595, 397, 200], "900 K": [815, 617, 418, 214]}, "seebeck_coefficient_by_axis_microvolt_per_K": {"a": {"300 K": [680, 482, 281, 59], "600 K": [694, 496, 296, 74], "900 K": [704, 506, 306, 89]}, "b": {"300 K": [672, 474, 273, 52], "600 K": [689, 490, 290, 68], "900 K": [698, 500, 299, 80]}, "c": {"300 K": [717, 519, 320, 121], "600 K": [765, 567, 368, 166], "900 K": [785, 587, 388, 184]}}, "conductivity_over_relaxation_time_1e18_per_ohm_m_s": {"300 K": [0.0063, 0.063, 0.63, 5.7], "600 K": [0.0057, 0.057, 0.56, 5.4], "900 K": [0.0054, 0.054, 0.53, 5.2]}, "conductivity_over_relaxation_time_by_axis_1e18_per_ohm_m_s": {"a": {"300 K": [0.00084, 0.0084, 0.082, 0.62], "600 K": [0.00053, 0.0053, 0.052, 0.38], "900 K": [0.00037, 0.0037, 0.036, 0.27]}, "b": {"300 K": [0.0035, 0.035, 0.34, 2.4], "600 K": [0.0021, 0.021, 0.2, 1.4], "900 K": [0.0014, 0.014, 0.14, 0.98]}, "c": {"300 K": [0.015, 0.15, 1.5, 14], "600 K": [0.014, 0.14, 1.4, 14], "900 K": [0.014, 0.14, 1.4, 14]}}, "fermi_level_below_the_valence_band_top_eV": {"300 K": [-0.16, -0.1, -0.04, 0.04], "600 K": [-0.36, -0.24, -0.12, 0.02], "900 K": [-0.57, -0.39, -0.21, 0.0]}, "conductivity_mass_in_electron_masses": {"300 K": [4.4, 4.4, 4.5, 4.9], "600 K": [5.0, 5.0, 5.0, 5.2], "900 K": [5.2, 5.3, 5.3, 5.4]}, "seebeck_mass_in_electron_masses": {"300 K": [5.2, 5.2, 5.1, 4.0], "600 K": [3.7, 3.7, 3.7, 3.2], "900 K": [3.0, 3.0, 2.9, 2.6]}, "highest_power_factor_over_relaxation_time_1e10_W_per_m_K2_s": {"300 K": 8.7, "600 K": 13, "900 K": 16}, "doping_at_that_power_factor_per_cm3": {"300 K": 4e+20, "600 K": 7e+20, "900 K": 9e+20}, "seebeck_coefficient_at_that_power_factor_microvolt_per_K": {"300 K": 183, "600 K": 182, "900 K": 186}, "gap_of_these_bands_eV": 3.23}, "ground_state": {"method": "r²SCAN", "program": "dft", "energy_above_hull_meV_per_atom": 0, "magnetic_order": "none"}, "notes_on_the_results": {"notes": ["The bands have a gap of 3.23 eV, against a gap of 3.25 eV without spin–orbit coupling.", "Within 0.3 eV of their top, the valence bands have maxima at the zone-boundary point k = (0.5, 0.5, 0) (one valley). Here k is in the reciprocal axes of the conventional cell. Valleys with a barrier of under 15 meV between them count as one.", "The values without an axis are for grains of all orientations side by side. It can conduct under 5% as well along a as it does at best, so the coefficient there is of little use.", "The remaining notes are on the crystal's structure and ground state.", "Without spin–orbit coupling, a wide gap in r²SCAN of an oxide of Bi is typically within about 10% of the measured edge of absorption."]}, "run_times": {"this_property": ["r²SCAN+SOC single point with band energies, 2 runs (20 atoms, 36 k-points): 45 s (bands at 36 k-points) and 67 s (bands at 71 k-points) on 16 vCPUs (AMD EPYC).", "BoltzTraP2, band interpolation and Boltzmann transport (20 atoms, 28 bands, 75 irreducible k-points): 9 s on 4 vCPUs (AMD EPYC).", "BoltzTraP2, band interpolation and search for valleys (20 atoms, 28 bands, 75 irreducible k-points): 3 s on 4 vCPUs (AMD EPYC).", "Together these used 31 vCPU-minutes."]}}